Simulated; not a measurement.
{"material": "amorphous Fe₅₂Co₂₈Zr₂₀", "nominal_atomic_percent": {"Co": 28.0, "Fe": 52.0, "Zr": 20.0}, "how_its_cells_were_made": "The learned potential PET-OMat-S 1.0 cooled 4 melts of about 100 atoms (starting temperature 1600 to 1800 K) at 13 to 14 K/ps, with its pressure corrected to DFT's, to 45% of their starting temperature, and then to 300 K in a few ps. VASP, in r²SCAN at one k-point, with collinear spin from a ferromagnetic start, then relaxed each glass's atoms and volume at 0 K. So fast a quench leaves more disorder than a real glass has, and the composition may really crystallise or unmix.", "cell": "Number 3 of 4. One cell's values scatter about the glass's.", "atoms_in_the_cell": {"Co": 28, "Fe": 52, "Zr": 20}, "structure": {"method": "A learned potential's quench, relaxed in r²SCAN by VASP.", "cubic_cell_side_angstrom": 11.124, "positions_angstrom": {"Co": [[5.29, 2.95, 7.71], [5.93, 0.55, 1.2], [7.3, 7.97, 5.73], [9.14, 0.84, 8.69], [3.03, 0.26, 2.74], [8.67, 5.1, 8.23], [3.86, 10.79, 0.64], [4.0, 10.39, 7.15], [7.84, 4.1, 4.68], [7.26, 5.12, 1.13], [10.19, 3.16, 8.91], [2.93, 1.35, 10.44], [3.71, 8.66, 8.89], [10.6, 10.09, 8.8], [8.87, 2.5, 6.86], [4.89, 4.31, 0.65], [7.22, 0.18, 3.47], [11.02, 11.1, 5.06], [2.17, 8.21, 0.09], [7.44, 8.97, 3.65], [6.21, 7.53, 2.09], [10.29, 4.73, 4.21], [3.88, 5.58, 4.88], [6.24, 4.76, 9.57], [0.16, 1.1, 10.16], [6.98, 2.88, 0.21], [5.25, 10.4, 9.71], [9.01, 7.94, 1.75]], "Fe": [[1.31, 9.74, 3.83], [10.47, 5.81, 9.57], [8.09, 6.82, 10.25], [7.34, 0.6, 10.33], [0.02, 3.76, 11.04], [0.6, 4.14, 2.31], [9.57, 8.31, 4.71], [1.25, 7.44, 8.85], [4.96, 0.92, 3.76], [2.32, 0.77, 5.18], [3.84, 3.63, 9.45], [6.02, 8.02, 9.51], [3.04, 8.88, 2.4], [2.18, 6.29, 6.81], [5.27, 3.62, 5.18], [4.25, 2.12, 1.15], [5.3, 9.85, 2.67], [1.12, 6.05, 0.16], [4.5, 8.54, 0.36], [0.1, 6.86, 5.43], [6.47, 9.18, 7.55], [10.54, 1.63, 1.48], [4.49, 1.33, 5.95], [6.94, 1.74, 5.33], [2.49, 7.54, 4.53], [4.75, 5.2, 7.33], [0.85, 1.11, 3.25], [5.33, 1.89, 10.04], [8.75, 5.96, 5.96], [8.18, 9.69, 9.12], [1.7, 1.99, 1.14], [6.22, 5.92, 5.36], [1.56, 2.68, 9.22], [3.58, 1.3, 8.19], [2.52, 4.05, 0.35], [8.69, 4.44, 10.51], [7.62, 2.82, 8.97], [9.22, 2.15, 10.76], [0.77, 2.83, 4.92], [5.97, 10.21, 5.31], [9.1, 3.64, 1.78], [5.04, 7.81, 4.01], [6.82, 6.54, 7.76], [1.56, 5.18, 4.46], [5.54, 5.32, 3.03], [8.23, 1.1, 1.57], [1.51, 4.97, 9.0], [3.62, 9.88, 4.72], [7.07, 4.12, 6.88], [9.9, 5.83, 0.95], [9.58, 10.84, 11.03], [5.76, 6.48, 0.17]], "Zr": [[0.37, 7.36, 2.66], [4.45, 7.82, 6.59], [6.44, 0.65, 7.76], [7.22, 9.42, 0.63], [3.28, 6.2, 1.99], [10.95, 4.58, 6.87], [3.66, 6.28, 9.75], [9.71, 10.25, 2.81], [1.31, 9.18, 6.51], [3.13, 3.11, 3.38], [9.45, 2.04, 4.12], [2.07, 10.36, 9.32], [10.46, 8.28, 10.76], [8.77, 10.51, 6.13], [1.11, 10.45, 1.06], [6.5, 2.91, 2.74], [2.75, 3.48, 6.62], [9.58, 7.74, 7.71], [8.23, 6.27, 3.32], [0.31, 1.22, 7.23]]}}, "density": {"method": "The volume that VASP's r²SCAN gave after the learned potential's quench.", "known_error": "Against 31 measured amorphous metals it was 3% high on average, and its root-mean-square error in a change was 9%.", "g_per_cm3": 7.69}}